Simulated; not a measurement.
{"subject": "A step of wet etching: the Si–Si bond of Si(OH)₃–SiH₃, attacked in water by H₂O₂, as an oxidant, with 4 further water molecules", "context": "The cluster is a free molecule that stands for one site of silicon, with no lattice to hold it. The etchant is met in peroxide baths. Clusters and etchants are crossed systematically, so this needn't be a workable etch, and one step's rate isn't a film's etch rate.", "cluster_smiles": "O[Si:1](O)(O)[SiH3:2]", "etchant_smiles": "[OH:3][OH:4]", "numbered_atoms": "1 is the centre, 2 leaves it, and 3 or an atom like it attacks, and parts from 4. Protons on N, O, S and halogens are free to move, so the names are of the starting forms.", "total_charge": 0, "method": {"search": "A learned potential (OrbMol-v2), with a correction for the solvent that we fitted to DFT, searched at random for the complexes, intermediates and saddles, with protons passing directly or by way of the other molecules. It kept only paths on which the named etchant breaks the named bond, though a water may bind the centre too, and which leave the cluster's other bonds whole. So an attack by another of the molecules, on another bond or on a capping group may be faster. Most of that search ran on a quicker network that we taught to copy the potential, which then refined the lowest. All structures are closed shells, so no path by way of radicals, or of the solid's own electrons and holes, was searched.", "structures_and_vibrations": "B3LYP-D4 in PySCF, in a C-PCM continuum of water with SMD's radii (but at least 2 Å for metals), then converged the lowest candidates, followed each saddle downhill to both its ends by relaxations in short steps, and gave the vibrations, by differences of its forces. Its basis is def2-SVP on H to F, and def2-TZVP on heavier atoms without the main groups' f functions, with diffuse functions on N, chalcogens and halogens. Every structure, vibration and energy here is from DFT or beyond. ", "energies": "Final energies are single points by PySCF, in the def2-TZVPD basis with density fitting, in SMD's continuum of water at 25 °C, with SMD18's radii for Br and I and at least 2 Å for each metal. Elements past Kr have def2's scalar-relativistic core potentials, and there is no other relativity, no spin–orbit coupling and no counterpoise correction. The second continuum is C-PCM, with 1.2 times the van der Waals radii (1.32 Å for H, and at least 2.4 Å for metals) and no surface tensions. The values in a vacuum are on the same structures. There most ions with two or more negative charges don't bind their last electrons, which only the basis holds in. CCSD(T) is a composite estimate of its basis limit in a vacuum, with ωB97M-V's solvation energy added: Hartree–Fock in quadruple zeta, MP2's correlation extrapolated from triple and quadruple zeta (both by PySCF), and Psi4's DLPNO-CCSD(T) less its local MP2 in triple zeta, with its normal cut-offs, but for a tight one on pairs and looser ones on triples. The bases are jun-cc-pV(n+d)Z for H, B to F and Al to Cl, cc-pwCVnZ for the d block, and aug-cc-pwCVnZ less its highest diffuse shell for the heavier p block, with core potentials from Cu on. The d block's outer cores and the heavier p block's d shells are correlated, and other cores are frozen. On 14 small reactions of ours, the local approximation was 0.014 eV (0.6% of their mean size) from canonical CCSD(T) on average, and at most 0.04 eV (3%), and bound every complex a little too weakly.", "charges_and_bond_orders": "Charges, Wiberg's bond orders (both in intrinsic atomic orbitals) and frontier levels are ωB97M-V's in SMD. Atoms are numbered by their lines in that point's own structure, and angles are in degrees.", "free_energies": "A free energy adds to each method's energy the zero-point and thermal terms of a rigid rotor and harmonic oscillator, with Grimme's free-rotor entropy for soft modes, at 1 mol/L. Each state is the lowest arrangement that was found for it, with no symmetry number or entropy of conformers, so values are for one bond. Changes of conformer and of hydrogen bonds, the moves of protons away from an intermediate's centre or within the reactants' and products' complexes, and a metal's uptake of water are all taken to be fast.", "barriers_and_rates": "The barrier is the largest rise in free energy along the path, from the separate reactants, their complex, or any intermediate that is reached before that rise's top. B3LYP-D4, with estimated thermal terms, judges which minima off the path are so reached. But where such a minimum seemed deep enough to raise the barrier, and its way in lay within about 30 kJ/mol of that top, ωB97M-V at 25 °C settles it for all methods. Every method's barrier is along the path that is lowest by ωB97M-V, which needn't be its own lowest. Rates are Eyring's, with no tunnelling or recrossing. The continuum is that of pure water at 25 °C at every temperature, which is a rough stand-in for a hot or concentrated bath, and its own entropy is counted in the energy. Bringing molecules together costs a gas's entropy here, so a barrier from the separate reactants probably grows too fast with temperature, by roughly 15 kJ/mol in 100 K, and these rates give no reliable activation energy."}, "known_errors": "These calculations missed their check against measurements, in every method. On 31 measured rates of molecules in water, ωB97M-V's barriers are 13 kJ/mol (17%) off on average, which is over a hundredfold in rate. It orders 49 of 53 clearly different pairs of molecules' rates rightly, but its differences are about as far off as the measured ones are large. Against 19 etch rates of Si, Ge and their compounds, each taken as one site's barrier, it's 27 kJ/mol (30%) off, and orders only 16 of 21 clear pairs rightly, so it doesn't predict selectivities. Its 22 activation energies are 30 kJ/mol (51%) too low on average. No molecule tested an oxidation, fluoride's attack on Si, or any bond of Si or Ge but Si–O, and nothing tested HfO₂, ZrO₂, a low-k film or any III–V compound but AlN. For Si–Si and Si–H bonds, ωB97M-V's barriers are 4 kJ/mol (5%) off on average against five etch rates of silicon, in baths with no oxidant. In our oxidations by peroxides, ωB97M-V is on average 14 kJ/mol (about 12% of the barrier) above CCSD(T) at 100 highest saddles whose O–O is over 1.7 Å, by up to 49, but on average level with it at 292 shorter ones. So a barrier with a long O–O is probably too high, and its choice between two mechanisms with unlike O–O lengths is unreliable. The products' complex is the lowest oxidised form that was found, which may lie further steps beyond the last saddle. In our own tests, three new searches in place of the one, with an earlier and less thorough way of following them up, moved 102 barriers by 4 kJ/mol (6%) on average, 13 of them by over 10, and by at most 26. Converging and vibrating the structures again in a triple-zeta basis on every atom moved 21 smaller cases' barriers by 1.2 kJ/mol (1.4%) on average, and by at most 4. The forces leave out the grid's response. Adding it, on a finer grid, moved 34 structures' free energies by 0.3 kJ/mol on average (0.4% of a typical barrier), and by at most 3.", "separate_reactants": {"about": "The zero of every level is the cluster alone at 1 mol/L, and the etchant together with its waters at 1 mol/L, each in the continuum.", "cluster": {"centre": "Si2", "centre's_charge": 1.56, "centre's_neighbours": [{"atoms": "Si2–Si5", "group": "SiH₃, which leaves", "length_ang": 2.341, "bond_order": 0.9, "charge": 0.3}, {"atoms": "Si2–O1", "group": "OH", "length_ang": 1.649, "bond_order": 0.74, "charge": -0.91, "hydrogen_bonds_accepted": 0, "angle_from_the_leaving_atom": 114}, {"atoms": "Si2–O3", "group": "OH", "length_ang": 1.648, "bond_order": 0.76, "charge": -0.91, "hydrogen_bonds_accepted": 0, "angle_from_the_leaving_atom": 105}, {"atoms": "Si2–O4", "group": "OH", "length_ang": 1.649, "bond_order": 0.74, "charge": -0.91, "hydrogen_bonds_accepted": 0, "angle_from_the_leaving_atom": 114}], "highest_filled_eV": -10.131, "lowest_empty_eV": 0.69}, "etchant_with_its_waters": {"molecules": "H₂O₂ + 4 H₂O", "highest_filled_eV": -10.653}}, "mechanism": "oxidation in several steps", "lowest_path_found": [{"point": "the reactants' complex", "molecules": "Si₂H₆O₃ + H₂O₂ + 4 H₂O", "free_energy_at_25_C_kJ_per_mol": {"ωB97M-V": 14.9, "PBE0-D3(BJ)": 9.4, "r²SCAN-D4": 9.2, "LC-ωPBE-D3(BJ)": 16.8, "ωB97M-V in C-PCM": 12.7}, "energy_without_thermal_terms_by_ωB97M-V_kJ_per_mol": -49.2, "centre": "Si2", "centre's_charge": 1.52, "centre's_neighbours": [{"atoms": "Si2–Si5", "group": "SiH₃, which leaves", "length_ang": 2.339, "bond_order": 0.92, "charge": 0.32}, {"atoms": "Si2–O1", "group": "OH", "length_ang": 1.658, "bond_order": 0.71, "charge": -0.91, "hydrogen_bonds_accepted": 1, "angle_from_the_leaving_atom": 112}, {"atoms": "Si2–O3", "group": "OH", "length_ang": 1.643, "bond_order": 0.77, "charge": -0.93, "hydrogen_bonds_accepted": 0, "angle_from_the_leaving_atom": 108}, {"atoms": "Si2–O4", "group": "OH", "length_ang": 1.642, "bond_order": 0.78, "charge": -0.93, "hydrogen_bonds_accepted": 0, "angle_from_the_leaving_atom": 108}]}, {"point": "saddle 1", "what": "Between the two ends of its descents, Si2–O7 forms and H19 moves from O7 to O9.", "unstable_mode_per_cm": "432i", "that_mode_mostly_changes": ["O7–H19", "O9–H19"], "free_energy_at_25_C_kJ_per_mol": {"ωB97M-V": 68.4, "PBE0-D3(BJ)": 65.5, "r²SCAN-D4": 53.8, "LC-ωPBE-D3(BJ)": 71.0, "ωB97M-V in C-PCM": 72.1}, "energy_without_thermal_terms_by_ωB97M-V_kJ_per_mol": 14.7, "note": "By ωB97M-V, with the thermal terms, it lies under a neighbouring minimum, and so is no barrier from that side.", "centre": "Si2", "centre's_charge": 1.53, "centre's_neighbours": [{"atoms": "Si2–Si5", "group": "SiH₃, which leaves", "length_ang": 2.364, "bond_order": 0.85, "charge": 0.26}, {"atoms": "Si2–O1", "group": "OH", "length_ang": 1.694, "bond_order": 0.67, "charge": -0.88, "hydrogen_bonds_accepted": 1, "angle_from_the_leaving_atom": 120}, {"atoms": "Si2–O3", "group": "OH", "length_ang": 1.729, "bond_order": 0.61, "charge": -0.95, "hydrogen_bonds_accepted": 0, "angle_from_the_leaving_atom": 95}, {"atoms": "Si2–O4", "group": "OH", "length_ang": 1.671, "bond_order": 0.72, "charge": -0.92, "hydrogen_bonds_accepted": 0, "angle_from_the_leaving_atom": 123}, {"atoms": "Si2–O7", "group": "O(O)", "length_ang": 1.978, "bond_order": 0.36, "charge": -0.47, "hydrogen_bonds_accepted": 1, "angle_from_the_leaving_atom": 82}], "other_changing_bonds": [{"atoms": "O7–H19", "length_ang": 1.254, "bond_order": 0.38}, {"atoms": "O9–H19", "length_ang": 1.167, "bond_order": 0.46}]}, {"point": "intermediate 1", "what": "an adduct", "molecules": "Si₂H₇O₅⁻ + H₃O⁺ + 3 H₂O", "free_energy_at_25_C_kJ_per_mol": {"ωB97M-V": 70.5, "PBE0-D3(BJ)": 65.8, "r²SCAN-D4": 53.5, "LC-ωPBE-D3(BJ)": 73.8, "ωB97M-V in C-PCM": 76.2}, "energy_without_thermal_terms_by_ωB97M-V_kJ_per_mol": 7.0, "centre": "Si2", "centre's_charge": 1.51, "centre's_neighbours": [{"atoms": "Si2–Si5", "group": "SiH₃, which leaves", "length_ang": 2.374, "bond_order": 0.84, "charge": 0.28}, {"atoms": "Si2–O1", "group": "OH", "length_ang": 1.75, "bond_order": 0.56, "charge": -0.9, "hydrogen_bonds_accepted": 1, "angle_from_the_leaving_atom": 88}, {"atoms": "Si2–O3", "group": "OH", "length_ang": 1.718, "bond_order": 0.62, "charge": -0.85, "hydrogen_bonds_accepted": 1, "angle_from_the_leaving_atom": 121}, {"atoms": "Si2–O4", "group": "OH", "length_ang": 1.704, "bond_order": 0.67, "charge": -0.88, "hydrogen_bonds_accepted": 1, "angle_from_the_leaving_atom": 129}, {"atoms": "Si2–O7", "group": "O(O)", "length_ang": 1.798, "bond_order": 0.54, "charge": -0.58, "hydrogen_bonds_accepted": 0, "angle_from_the_leaving_atom": 83}]}, {"point": "saddle 2", "what": "Between the two ends of its descents, Si5–O7 forms, Si2–Si5 breaks, O6–O7 breaks, H20 moves from O8 to O9 and H23 moves from O9 to O6.", "unstable_mode_per_cm": "437i", "that_mode_mostly_changes": ["O6–O7", "Si5–O7"], "free_energy_at_25_C_kJ_per_mol": {"ωB97M-V": 95.8, "PBE0-D3(BJ)": 80.1, "r²SCAN-D4": 47.2, "LC-ωPBE-D3(BJ)": 113.7, "ωB97M-V in C-PCM": 98.3}, "energy_without_thermal_terms_by_ωB97M-V_kJ_per_mol": 35.2, "centre": "Si2", "centre's_charge": 1.62, "centre's_neighbours": [{"atoms": "Si2–Si5", "group": "SiH₃(O), which leaves", "length_ang": 2.46, "bond_order": 0.65, "charge": 0.29}, {"atoms": "Si2–O1", "group": "OH", "length_ang": 1.673, "bond_order": 0.71, "charge": -0.92, "hydrogen_bonds_accepted": 0, "angle_from_the_leaving_atom": 120}, {"atoms": "Si2–O3", "group": "OH", "length_ang": 1.732, "bond_order": 0.58, "charge": -0.9, "hydrogen_bonds_accepted": 1, "angle_from_the_leaving_atom": 94}, {"atoms": "Si2–O4", "group": "OH", "length_ang": 1.705, "bond_order": 0.63, "charge": -0.85, "hydrogen_bonds_accepted": 1, "angle_from_the_leaving_atom": 126}, {"atoms": "Si2–O7", "group": "O(O)(Si)", "length_ang": 1.733, "bond_order": 0.61, "charge": -0.59, "hydrogen_bonds_accepted": 0, "angle_from_the_leaving_atom": 67}], "other_changing_bonds": [{"atoms": "Si5–O7", "length_ang": 2.406, "bond_order": 0.2}, {"atoms": "O6–O7", "length_ang": 1.636, "bond_order": 0.77}, {"atoms": "O8–H20", "length_ang": 1.03, "bond_order": 0.64}, {"atoms": "O9–H20", "length_ang": 1.533, "bond_order": 0.19}]}, {"point": "the products' complex", "molecules": "Si₂H₆O₄ + 5 H₂O", "free_energy_at_25_C_kJ_per_mol": {"ωB97M-V": -540.3, "PBE0-D3(BJ)": -521.0, "r²SCAN-D4": -534.8, "LC-ωPBE-D3(BJ)": -528.9, "ωB97M-V in C-PCM": -545.2}, "energy_without_thermal_terms_by_ωB97M-V_kJ_per_mol": -600.5, "centre": "Si2", "centre's_charge": 1.93, "centre's_neighbours": [{"atoms": "Si2–Si5", "group": "SiH₃(O), which leaves", "length_ang": 3.133, "bond_order": 0, "charge": 1.05}, {"atoms": "Si2–O1", "group": "OH", "length_ang": 1.625, "bond_order": 0.78, "charge": -0.94, "hydrogen_bonds_accepted": 0}, {"atoms": "Si2–O3", "group": "OH", "length_ang": 1.631, "bond_order": 0.77, "charge": -0.94, "hydrogen_bonds_accepted": 0}, {"atoms": "Si2–O4", "group": "OH", "length_ang": 1.646, "bond_order": 0.72, "charge": -0.91, "hydrogen_bonds_accepted": 1}, {"atoms": "Si2–O7", "group": "O(Si)", "length_ang": 1.629, "bond_order": 0.71, "charge": -1.02, "hydrogen_bonds_accepted": 0}], "imaginary_modes_counted_as_real_per_cm": ["8i"]}], "barrier": {"at_25_C_kJ_per_mol": {"ωB97M-V": 95.8, "PBE0-D3(BJ)": 80.1, "r²SCAN-D4": 53.8, "LC-ωPBE-D3(BJ)": 113.7, "ωB97M-V in C-PCM": 98.3}, "range_over_the_methods_kJ_per_mol": 59.9, "that_range_as_percent_of_ωB97M-V's_barrier": 63, "by_ωB97M-V_it_runs": "from the separate reactants to saddle 2", "its_parts_by_ωB97M-V_kJ_per_mol": {"energy_in_a_vacuum": 21.4, "the_continuum": 13.8, "zero_point_energy": 4.3, "thermal_enthalpy": -3.7, "minus_T_times_entropy": 60.1}, "the_same_rise_by_the_structures'_B3LYP-D4_kJ_per_mol": 80.0}, "rates": [{"celsius": 25, "barrier_by_ωB97M-V_kJ_per_mol": 95.8, "log10_of_the_rate_per_second_with_1_mol_per_L_of_etchant": {"ωB97M-V": -4.0, "PBE0-D3(BJ)": -1.2, "r²SCAN-D4": 3.4, "LC-ωPBE-D3(BJ)": -7.1, "ωB97M-V in C-PCM": -4.4}, "log10_of_the_dilute_rate_constant_from_the_separate_reactants_by_ωB97M-V_L_per_mol_s": -4.0}, {"celsius": 80, "barrier_by_ωB97M-V_kJ_per_mol": 107.4, "log10_of_the_rate_per_second_with_1_mol_per_L_of_etchant": {"ωB97M-V": -3.0, "PBE0-D3(BJ)": -0.7, "r²SCAN-D4": 3.3, "LC-ωPBE-D3(BJ)": -5.7, "ωB97M-V in C-PCM": -3.4}}], "another_path": {"mechanism": "oxidation in several steps", "points": ["the reactants' complex", "saddle 1", "intermediate 1", {"point": "saddle 3", "what": "Between the two ends of its descents, H24 moves from O10 to O1.", "unstable_mode_per_cm": "532i", "that_mode_mostly_changes": ["O1–H24", "O10–H24"], "free_energy_at_25_C_kJ_per_mol": {"ωB97M-V": 63.7, "PBE0-D3(BJ)": 59.0, "r²SCAN-D4": 48.0, "LC-ωPBE-D3(BJ)": 64.3, "ωB97M-V in C-PCM": 67.0}, "energy_without_thermal_terms_by_ωB97M-V_kJ_per_mol": 9.2, "note": "By ωB97M-V, with the thermal terms, it lies under a neighbouring minimum, and so is no barrier from that side.", "centre": "Si2", "centre's_charge": 1.51, "centre's_neighbours": [{"atoms": "Si2–Si5", "group": "SiH₃, which leaves", "length_ang": 2.364, "bond_order": 0.85, "charge": 0.28}, {"atoms": "Si2–O1", "group": "OH", "length_ang": 1.833, "bond_order": 0.45, "charge": -0.8, "hydrogen_bonds_accepted": 1, "angle_from_the_leaving_atom": 87}, {"atoms": "Si2–O3", "group": "OH", "length_ang": 1.707, "bond_order": 0.63, "charge": -0.85, "hydrogen_bonds_accepted": 2, "angle_from_the_leaving_atom": 119}, {"atoms": "Si2–O4", "group": "OH", "length_ang": 1.678, "bond_order": 0.72, "charge": -0.92, "hydrogen_bonds_accepted": 0, "angle_from_the_leaving_atom": 127}, {"atoms": "Si2–O7", "group": "O(O)", "length_ang": 1.787, "bond_order": 0.56, "charge": -0.58, "hydrogen_bonds_accepted": 0, "angle_from_the_leaving_atom": 85}], "other_changing_bonds": [{"atoms": "O1–H24", "length_ang": 1.242, "bond_order": 0.39}, {"atoms": "O10–H24", "length_ang": 1.18, "bond_order": 0.45}]}, {"point": "intermediate 2", "what": "an adduct", "molecules": "Si₂H₈O₅ + 4 H₂O", "free_energy_at_25_C_kJ_per_mol": {"ωB97M-V": 47.3, "PBE0-D3(BJ)": 51.6, "r²SCAN-D4": 43.2, "LC-ωPBE-D3(BJ)": 52.1, "ωB97M-V in C-PCM": 50.7}, "energy_without_thermal_terms_by_ωB97M-V_kJ_per_mol": -7.3, "centre": "Si2", "centre's_charge": 1.49, "centre's_neighbours": [{"atoms": "Si2–Si5", "group": "SiH₃, which leaves", "length_ang": 2.356, "bond_order": 0.87, "charge": 0.3}, {"atoms": "Si2–O1", "group": "OH₂", "length_ang": 2.016, "bond_order": 0.33, "charge": -0.73, "hydrogen_bonds_accepted": 0, "angle_from_the_leaving_atom": 84}, {"atoms": "Si2–O3", "group": "OH", "length_ang": 1.669, "bond_order": 0.72, "charge": -0.91, "hydrogen_bonds_accepted": 0, "angle_from_the_leaving_atom": 123}, {"atoms": "Si2–O4", "group": "OH", "length_ang": 1.667, "bond_order": 0.71, "charge": -0.9, "hydrogen_bonds_accepted": 1, "angle_from_the_leaving_atom": 122}, {"atoms": "Si2–O7", "group": "O(O)", "length_ang": 1.759, "bond_order": 0.58, "charge": -0.57, "hydrogen_bonds_accepted": 0, "angle_from_the_leaving_atom": 88}]}, {"point": "saddle 4", "what": "Between the two ends of its descents, Si5–O7 forms, Si2–Si5 breaks, O6–O7 breaks, H13 moves from O3 to O6 and H21 moves from O4 to O8.", "unstable_mode_per_cm": "414i", "that_mode_mostly_changes": ["O6–O7", "Si5–O7"], "free_energy_at_25_C_kJ_per_mol": {"ωB97M-V": 99.0, "PBE0-D3(BJ)": 83.4, "r²SCAN-D4": 52.3, "LC-ωPBE-D3(BJ)": 115.8, "ωB97M-V in C-PCM": 96.3}, "energy_without_thermal_terms_by_ωB97M-V_kJ_per_mol": 43.2, "centre": "Si2", "centre's_charge": 1.61, "centre's_neighbours": [{"atoms": "Si2–Si5", "group": "SiH₃, which leaves", "length_ang": 2.459, "bond_order": 0.67, "charge": 0.31}, {"atoms": "Si2–O1", "group": "OH", "length_ang": 1.695, "bond_order": 0.66, "charge": -0.93, "hydrogen_bonds_accepted": 0, "angle_from_the_leaving_atom": 95}, {"atoms": "Si2–O3", "group": "OH", "length_ang": 1.687, "bond_order": 0.68, "charge": -0.88, "hydrogen_bonds_accepted": 1, "angle_from_the_leaving_atom": 147}, {"atoms": "Si2–O4", "group": "OH₂", "length_ang": 1.743, "bond_order": 0.53, "charge": -0.74, "hydrogen_bonds_accepted": 0, "angle_from_the_leaving_atom": 106}, {"atoms": "Si2–O7", "group": "O(O)", "length_ang": 1.723, "bond_order": 0.64, "charge": -0.58, "hydrogen_bonds_accepted": 0, "angle_from_the_leaving_atom": 69}], "other_changing_bonds": [{"atoms": "O4–H21", "length_ang": 1.045, "bond_order": 0.6}, {"atoms": "Si5–O7", "length_ang": 2.453, "bond_order": 0.18}, {"atoms": "O6–O7", "length_ang": 1.623, "bond_order": 0.79}, {"atoms": "O8–H21", "length_ang": 1.47, "bond_order": 0.22}]}, "the products' complex"], "barrier_at_25_C_kJ_per_mol": {"ωB97M-V": 99.0, "PBE0-D3(BJ)": 83.4, "r²SCAN-D4": 53.8, "LC-ωPBE-D3(BJ)": 115.8, "ωB97M-V in C-PCM": 96.3}}, "net_reaction": {"about": "That bond's reaction with the neutral reagent, between separate molecules in the continuum with no explicit water, each at 1 mol/L but for water, which is pure. The path's own products may differ from these, as by taking up water. Against eight measured equilibria, ωB97M-V's net reactions are 28 kJ/mol (109%) too favourable for the four in which HF replaces a borate's OH, and 6 (47%) off on average for the rest.", "smiles": "OO + O[Si](O)(O)[SiH3] >> O + O[Si](O)(O)O[SiH3]", "free_energy_at_25_C_kJ_per_mol": {"ωB97M-V": -546.9, "PBE0-D3(BJ)": -521.1, "r²SCAN-D4": -536.5, "LC-ωPBE-D3(BJ)": -535.5, "CCSD(T)": -557.8, "ωB97M-V in C-PCM": -549.1}, "energy_without_thermal_terms_by_ωB97M-V_kJ_per_mol": -563.2}, "other_saddles_or_held_points": {"about": "These are the structures' own B3LYP-D4 energies, with no thermal terms, above the reactants' complex. None is on the paths above.", "list": [{"between": ["the reactants' complex", "the products' complex"], "is_a_saddle": true, "energy_kJ_per_mol": 106.0, "changing_bonds_ang": ["Si–Si 2.47", "Si–O 1.78", "Si–O 2.48", "O–O 1.64", "O–H 1.63"]}]}, "starts_in_the_search": 8144, "series": ["Si–SiH₃, with OH or SiH₃ on the centre, in which what changes is the number of SiH₃ groups on the centre", "Si–SiH₃, with H or OH on the centre, in which what changes is the number of OH groups on the centre", "Si–SiH₃, with OH or F on the centre, in which what changes is the number of F groups on the centre", "M(OH)₃–M′H₃, in which what changes is the elements M and M′", "Si(OH)₃ bound to a larger piece of Si or SiGe, in which what changes is the group that leaves", "Si(OH)₃ bound to a substituted Si, in which what changes is the group that leaves", "Si(OH)₃ bound to a dopant, in which what changes is the group that leaves", "Si(OH)₃–SiH₃ with each etchant"], "structures_ang": {"the separate cluster": ["O -1.732 -1.015 0.006", "Si -0.203 -0.495 -0.323", "O 0.936 -1.598 0.124", "O -0.298 -0.325 -1.960", "Si 0.374 1.481 0.791", "H -1.951 -1.254 0.920", "H 0.886 -2.505 -0.220", "H 0.492 -0.037 -2.441", "H 0.319 1.281 2.263", "H -0.574 2.564 0.421", "H 1.750 1.904 0.418"], "the reactants' complex": ["O 1.361 -0.112 -0.409", "Si 1.143 -1.013 0.966", "O 0.394 -2.401 0.505", "O 0.270 -0.148 2.055", "Si 3.172 -1.595 1.974", "O -3.102 0.265 0.909", "O -1.982 1.114 1.220", "O 1.279 2.559 -0.201", "O -1.322 2.262 -1.101", "O -2.005 -1.709 -0.602", "O -0.632 -0.092 -2.283", "H 1.435 0.878 -0.311", "H -0.505 -2.298 0.102", "H -0.569 0.290 1.757", "H 2.953 -2.380 3.219", "H 3.940 -0.370 2.324", "H 3.999 -2.412 1.046", "H -2.695 -0.484 0.393", "H -1.804 1.596 0.362", "H 0.365 2.640 -0.561", "H 1.844 3.038 -0.827", "H -1.920 2.865 -1.569", "H -1.172 1.488 -1.698", "H -2.638 -2.347 -0.965", "H -1.634 -1.210 -1.373", "H -0.363 -0.260 -3.199", "H 0.186 -0.167 -1.731"], "saddle 1": ["O -1.499 -1.584 -0.922", "Si -1.886 -0.861 0.560", "O -3.516 -1.428 0.673", "O -1.448 -1.729 1.919", "Si -2.462 1.430 0.639", "O 0.991 -1.100 0.796", "O -0.055 -0.114 0.552", "O 3.382 1.341 -0.640", "O 0.863 1.037 -1.369", "O 2.874 0.493 1.967", "O 0.213 -0.958 -2.945", "H -2.212 -2.151 -1.255", "H -4.134 -1.029 0.045", "H -0.486 -1.742 2.060", "H -3.743 1.672 -0.087", "H -2.702 1.814 2.061", "H -1.466 2.393 0.096", "H 1.657 -0.559 1.293", "H 0.388 0.511 -0.442", "H 4.002 0.726 -1.062", "H 3.320 1.042 0.297", "H 0.740 0.361 -2.101", "H 1.847 1.135 -1.180", "H 2.523 1.198 2.535", "H 3.565 0.061 2.495", "H -0.446 -1.229 -2.256", "H -0.312 -0.729 -3.727"], "intermediate 1": ["O 0.925 -0.362 0.773", "Si 0.960 0.488 -0.757", "O -0.692 0.944 -0.638", "O 1.103 -0.980 -1.610", "Si 2.664 1.862 0.160", "O 0.485 1.035 -3.416", "O 1.250 1.479 -2.229", "O -2.349 -0.911 -0.033", "O -0.880 -2.776 -1.035", "O -0.268 0.597 2.981", "O -2.407 -0.968 2.513", "H 0.503 -1.235 0.759", "H -1.005 1.513 -1.357", "H 1.081 -0.842 -2.571", "H 2.324 2.273 1.554", "H 3.003 3.111 -0.577", "H 3.932 1.079 0.261", "H 1.124 1.218 -4.126", "H -0.550 -3.442 -0.411", "H -1.837 -1.731 -0.371", "H -1.737 -0.116 -0.265", "H -1.669 -0.348 2.771", "H -0.093 -2.219 -1.272", "H 0.221 0.328 2.155", "H -0.465 1.539 2.863", "H -3.218 -0.583 2.880", "H -2.405 -0.956 1.000"], "saddle 2": ["O -1.474 -1.816 2.234", "Si -0.956 -0.768 1.036", "O -2.514 -0.496 0.329", "O -0.423 -1.596 -0.355", "Si -0.595 1.610 1.552", "O 1.716 -1.685 1.724", "O 0.654 -0.447 1.592", "O 1.448 -0.607 -1.782", "O 3.307 -0.443 -0.036", "O -2.261 1.140 -1.877", "O 0.349 1.603 -2.444", "H -0.778 -2.081 2.853", "H -3.165 -0.083 0.915", "H -1.137 -1.909 -0.933", "H -0.097 1.934 2.917", "H 0.302 2.292 0.579", "H -1.913 2.313 1.439", "H 1.960 -1.556 2.657", "H 4.087 -0.975 -0.258", "H 2.245 -0.486 -1.141", "H 0.706 -1.045 -1.222", "H -0.615 1.463 -2.240", "H 2.832 -0.944 0.685", "H -2.743 1.955 -1.672", "H -2.398 0.557 -1.090", "H 0.393 1.759 -3.400", "H 1.071 0.311 -2.063"], "the products' complex": ["O -1.753 -1.690 1.222", "Si -0.827 -0.354 1.219", "O 0.737 -0.751 1.459", "O -1.014 0.431 -0.216", "Si -1.982 2.043 2.873", "O 0.662 2.498 -0.472", "O -1.356 0.582 2.443", "O 2.328 -0.841 -2.376", "O -1.119 -3.404 -0.770", "O 2.546 0.548 -0.073", "O -0.399 -1.228 -2.328", "H -1.535 -2.383 0.543", "H 1.442 -0.277 0.947", "H -0.458 1.250 -0.350", "H -3.403 2.129 2.459", "H -1.883 2.167 4.345", "H -1.215 3.135 2.223", "H 1.465 1.951 -0.297", "H -0.327 -3.930 -0.580", "H 2.567 -0.324 -3.160", "H 1.352 -0.978 -2.445", "H -0.829 -2.731 -1.432", "H 3.470 0.629 0.208", "H 0.581 3.089 0.292", "H 2.556 0.050 -0.936", "H -0.910 -1.050 -3.132", "H -0.694 -0.558 -1.664"], "saddle 3": ["O 0.836 -1.018 0.423", "Si 0.995 0.031 -1.072", "O -0.624 0.544 -0.898", "O 1.165 -1.381 -1.962", "Si 2.708 1.202 0.061", "O 0.574 0.817 -3.653", "O 1.350 1.127 -2.437", "O -2.661 -1.198 -0.243", "O -1.132 1.973 1.447", "O -0.193 -0.277 2.485", "O -2.391 -1.723 2.409", "H 0.484 -1.905 0.244", "H -0.920 1.136 -1.606", "H 1.215 -1.218 -2.917", "H 2.320 1.456 1.478", "H 3.099 2.511 -0.527", "H 3.938 0.359 0.103", "H 1.248 0.942 -4.343", "H -0.543 2.743 1.489", "H -2.575 -1.963 -0.832", "H -1.917 -0.598 -0.493", "H -1.018 -0.852 2.561", "H -0.980 1.580 0.556", "H 0.327 -0.634 1.489", "H -0.535 0.637 2.254", "H -2.243 -2.671 2.552", "H -2.529 -1.620 1.431"], "intermediate 2": ["O -0.659 0.882 0.726", "Si 1.187 0.073 0.754", "O 0.759 -0.369 2.306", "O 0.754 -1.026 -0.423", "Si 1.891 2.253 0.205", "O 3.076 -1.803 1.185", "O 2.879 -0.404 0.801", "O -1.534 1.385 -1.733", "O -1.781 -2.012 -0.488", "O -2.588 -0.670 1.836", "O 0.594 0.132 -2.936", "H -1.024 1.081 -0.189", "H 1.450 -0.869 2.766", "H -0.186 -1.343 -0.449", "H 1.057 2.820 -0.890", "H 1.715 3.136 1.392", "H 3.313 2.352 -0.217", "H 2.777 -2.282 0.390", "H -2.269 -1.637 -1.238", "H -2.355 0.905 -1.920", "H -0.841 0.939 -2.282", "H -2.379 -1.091 2.686", "H -2.190 -1.606 0.307", "H -1.359 0.359 1.197", "H -3.474 -0.290 1.947", "H 0.769 -0.380 -2.112", "H 0.418 -0.534 -3.617"], "saddle 4": ["O -2.469 0.144 -0.656", "Si -0.809 -0.172 -0.790", "O -1.035 -1.729 -0.181", "O -0.243 0.783 0.554", "Si -0.495 1.224 -2.790", "O 1.617 -1.688 -0.891", "O 0.698 -0.523 -1.548", "O 2.081 1.704 0.827", "O 3.724 -0.109 -0.250", "O -2.193 -1.918 2.286", "O -1.489 0.640 2.756", "H -2.752 1.020 -0.955", "H -0.199 -2.229 -0.206", "H -0.757 0.781 1.454", "H -1.611 2.224 -2.809", "H -0.624 0.450 -4.056", "H 0.760 2.019 -2.872", "H 1.776 -2.215 -1.693", "H 3.021 -0.766 -0.493", "H 2.283 1.825 1.767", "H 0.736 1.132 0.664", "H -1.849 -0.287 2.688", "H 4.300 -0.571 0.379", "H -3.141 -2.093 2.181", "H -1.825 -1.923 1.367", "H -2.264 1.223 2.783", "H 2.756 1.053 0.484"]}, "run_times": ["search by a learned potential (OrbMol-v2) plus a model of solvation (27 atoms): 844 s on 32 vCPUs (AMD EPYC).", "convergence of saddles, with the descents to their ends, by B3LYP-D4 in C-PCM water, in PySCF, 5 runs (27 atoms): 565 to 1,007 s each on 8 vCPUs (AMD EPYC).", "relaxation of the lowest candidates by B3LYP-D4 in C-PCM water, in PySCF, 4 runs (27 atoms): 257 to 482 s each on 8 vCPUs (AMD EPYC).", "vibrations by B3LYP-D4 in C-PCM water, in PySCF, 8 runs (27 atoms): 745 to 1,605 s each on 16 vCPUs (AMD EPYC, Intel Xeon).", "def2-TZVPD single points in PySCF, in four functionals in SMD water, and in ωB97M-V also in C-PCM and a vacuum, 14 runs (3 to 27 atoms): 18 to 1,409 s each on 4 vCPUs (AMD EPYC, Intel Xeon).", "search by a learned potential (OrbMol-v2) plus a model of solvation, 3 runs (11 to 16 atoms): 36 to 387 s each on 16 vCPUs (AMD EPYC).", "relaxation of the lowest candidates by B3LYP-D4 in C-PCM water, in PySCF, 5 runs (3 to 16 atoms): 17 to 195 s each on 4 vCPUs (AMD EPYC).", "vibrations by B3LYP-D4 in C-PCM water, in PySCF, 5 runs (3 to 16 atoms): 7 to 370 s each on 4 vCPUs (AMD EPYC).", "search by a learned potential (OrbMol-v2) plus a model of solvation, 2 runs (3 to 4 atoms): 10 to 60 s each on 4 vCPUs (AMD EPYC)."]}